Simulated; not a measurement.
{"formula": "CaCO3", "space_group": "Pnma", "property": "relaxed structure and ground state", "method": {"name": "r²SCAN0", "program": "dft", "in_general": "The crystal is relaxed with density functional theory in a plane-wave PAW code, using r²SCAN0, a hybrid of r²SCAN with a quarter of exact exchange, with spin. DFT starts from a learned potential's guess (PET-MAD or PET-OMat) where that lies near the starting structure, and from the starting structure too where the guess goes far. A few collinear magnetic orders are tried wherever a moment survives, and the relaxation keeps the starting symmetry unless such an order lowers it. All this is at 0 K, for perfectly ordered crystals, without zero-point energy, spin–orbit coupling, a Hubbard U or long-range dispersion forces. Here r²SCAN relaxes each crystal first and searches its magnetic orders. r²SCAN0 then relaxes it again on a coarser k-mesh, and its energy is corrected to the usual mesh by the change that r²SCAN shows between the two. In HSE06, where we tested it, that leaves an error of about 2 meV per atom in an insulator, and up to 20 in a metal. Where both functionals give a crystal no moments and a gap of over 0.15 eV, and r²SCAN shows that the coarser mesh displaces its structure, that is corrected in the same way."}, "values": {"volume_Å3_per_atom": 11.1, "density_g_per_cm3": 3.0, "formation_energy_eV_per_atom": -2.464, "band_gap_eV": 7.48, "least_direct_gap_eV": 7.49, "magnetic_order": "none"}, "structure": {"cell": {"a": 5.681, "b": 4.932, "c": 7.92}, "sites": [["Ca", "4c", 0.2404, 0.25, 0.0849], ["C", "4c", 0.086, 0.25, 0.7381], ["O", "4c", 0.0959, 0.25, 0.5782], ["O", "8d", 0.0879, 0.0267, 0.8195]], "relaxed_in": "r²SCAN0", "starting_structure": "a measured one from the Crystallography Open Database", "before_relaxation": {"space_group": "Pnma", "cell": {"a": 5.743, "b": 4.962, "c": 7.969}, "sites": [["Ca", "4c", 0.2401, 0.25, 0.085], ["C", "4c", 0.0824, 0.25, 0.7381], ["O", "4c", 0.0945, 0.25, 0.5776], ["O", "8d", 0.0873, 0.025, 0.8199]]}}, "measured": ["Measured at an unlisted temperature: a = 5.743 Å, b = 4.962 Å and c = 7.969 Å (Caspi et al., Acta Crystallographica B, 2005; COD 2100187). The relaxed volume is 2.3% smaller. In the measured cell, the relaxed fractional coordinates put every atom within 0.03 Å of its measured place."], "notes_on_the_results": {"notes": ["Relaxed CaCO₃: space group Pnma, 20 atoms in the primitive cell, 11.10 Å³ per atom, 3.00 g/cm³", "Neighbours: Ca has 9 O at 2.40 to 2.64 Å. C has 3 O (1 at 1.27 and 2 at 1.28 Å). O1 has 1 C at 1.27 Å and 3 Ca (1 at 2.40 and 2 at 2.64 Å). O2 has 1 C at 1.28 Å and 3 Ca (1 at 2.43, 1 at 2.50 and 1 at 2.53 Å). The shortest Ca–C distance is 2.88 Å and Ca–Ca 3.86 Å.", "Formation energy: −2.464 eV per atom, from fcc Ca (space group Fm-3m), graphite (space group P6_3/mmc) and O₂ molecules.", "Magnetism: no moments.", "r²SCAN had relaxed the crystal to 11.21 Å³ per atom.", "Band gap (r²SCAN0): 7.48 eV, indirect, from a point near k = (0.4, 0, 0) to Γ. The least direct gap is 7.49 eV, at Γ. On this structure r²SCAN's gap is 4.96 eV, and direct. Here k is in the reciprocal axes of the conventional cell."]}, "run_times": {"this_calculation": ["r²SCAN single point, 4 runs (20 atoms): from 3 s (18 k-points) to 21 s (54 k-points, spin-polarised) on 4 vCPUs (AMD EPYC), summing to 45 s.", "r²SCAN relaxation (20 atoms, 54 k-points, 8 steps): 15 s on 16 vCPUs (AMD EPYC).", "r²SCAN0 relaxation (20 atoms, 18 k-points, 6 steps): 1.9 min on 16 vCPUs (Intel Xeon).", "r²SCAN single point with band energies (20 atoms, 54 k-points, bands at 72 k-points): 5 s on 16 vCPUs (AMD EPYC).", "r²SCAN single point with band energies (20 atoms, 54 k-points, bands at 11 k-points): 6 s on 4 vCPUs (AMD EPYC).", "r²SCAN0 single point with band energies (20 atoms, 24 k-points, bands at 1 k-point): 20 s on 16 vCPUs (AMD EPYC).", "Together these used 45 vCPU-minutes."]}}